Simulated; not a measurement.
{"formula": "SrMgAu2Al", "space_group": "I-4m2", "property": "plasma frequency and Fermi velocity", "method": {"name": "r²SCAN", "program": "The DFT code and BoltzTraP2 26.3.1", "known_error": "In our tests on 28 metals, its plasma frequencies missed the measured ones by 13% in the median and were mostly too high, most of all in the magnets Fe and FeSn, at 1.7 and 2.6 times the measured."}, "notes": ["BoltzTraP2 interpolated the bands from 444 irreducible k-points. The sums over the Fermi surface are at 300 K, without spin–orbit coupling. The plasma frequency is Drude's, unscreened. All electrons are taken to have one mean free path λ, which isn't calculated. Correlations that make electrons heavier are left out."], "structure": {"cell": {"a": 4.358, "c": 11.826}, "sites": [["Sr", "2a", 0, 0, 0], ["Mg", "2c", 0, 0.5, 0.25], ["Au", "4e", 0, 0, 0.3794], ["Al", "2d", 0, 0.5, 0.75]], "relaxed_in": "r²SCAN", "starting_structure": "a calculated one from the Alexandria database"}, "values": {"plasma_frequency_eV": 5.48, "rms_fermi_velocity_1e5_m_per_s": 7.03, "resistivity_times_mean_free_path_1e-16_ohm_m2": 12.6, "lowest_plasma_frequency_eV": 4.5, "highest_plasma_frequency_eV": 5.91, "resistivity_times_mean_free_path_along_best_axis_1e-16_ohm_m2": 10.5, "resistivity_times_mean_free_path_along_worst_axis_1e-16_ohm_m2": 21.0}, "ground_state": {"method": "r²SCAN", "program": "dft", "energy_above_hull_meV_per_atom": 7, "magnetic_order": "none"}, "notes_on_the_results": {"notes": ["The plasma frequency is 5.91 eV in the ab plane and 4.50 along c, with a root mean square of 5.48. On their own k-mesh, these sums have 0.52 states per eV and atom at the Fermi level.", "The resistivity times λ is 10.5 × 10⁻¹⁶ Ω m² in the ab plane and 21.0 along c, with a harmonic mean of 12.6."]}, "run_times": {"this_property": ["r²SCAN single point with band energies, 4 runs (5 atoms, 400 k-points): from 15 s (bands at 87 k-points) to 36 s (bands at 320 k-points) on 4 vCPUs (AMD EPYC), summing to 99 s.", "r²SCAN single point with band energies (5 atoms, 400 k-points, bands at 444 k-points): 13 s on 16 vCPUs (AMD EPYC).", "BoltzTraP2, band interpolation and Boltzmann transport, 3 runs (5 atoms, 5 bands): from 9 s (180 irreducible k-points) to 12 s (444 irreducible k-points) on 4 vCPUs (AMD EPYC), summing to 31 s.", "Together these used 12 vCPU-minutes."]}}